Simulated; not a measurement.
{"formula": "SrCaMg2F8", "space_group": "I-4", "property": "spin–orbit splittings at the band edges", "method": {"name": "r²SCAN with spin–orbit coupling", "program": "dft", "known_error": "In our tests on 11 semiconductors with no atom heavier than tellurium, r²SCAN's split-off energies were typically 5% under the measured ones (in Carrier and Wei, arXiv:cond-mat/0403409), while its gaps are usually too narrow, and its spin splittings have had only one test against measurement (Sakano et al., arXiv:1205.3005)."}, "notes": ["The bands, and so the gap, were made self-consistent with spin–orbit coupling, with no atom moved.", "Coordinates of k are in the reciprocal axes of the conventional cell.", "The remaining notes are on the crystal's structure and ground state.", "The gap of a halide in r²SCAN is typically 25 to 35% too narrow, by our tests."], "structure": {"cell": {"a": 5.33, "c": 11.206}, "sites": [["Sr", "2a", 0, 0, 0], ["Ca", "2c", 0, 0.5, 0.25], ["Mg", "2b", 0, 0, 0.5], ["Mg", "2d", 0, 0.5, 0.75], ["F", "8g", 0.165, 0.252, 0.4089], ["F", "8g", 0.1827, 0.749, 0.8346]], "relaxed_in": "r²SCAN", "starting_structure": "a calculated one from the Alexandria database"}, "values": {"r²SCAN_gap_without_the_coupling_eV": 7.76, "r²SCAN_gap_with_the_coupling_eV": 7.76, "valence_top_at": "zone-boundary point k = (0, 0, 1)", "conduction_bottom_at": "Γ", "valence_spin_splitting_meV": 0, "conduction_spin_splitting_meV": 0, "conduction_spin_splitting_coefficient_α_eV_Å": "under 0.05"}, "ground_state": {"method": "r²SCAN", "program": "dft", "energy_above_hull_meV_per_atom": 67, "magnetic_order": "none"}, "notes_on_the_results": {"notes": ["Without the coupling, neither edge is a threefold level that lies clear of the other bands, so no split-off energy is given.", "Spins at the valence edge: the band's two branches lie within 1 meV of each other. At the zone-boundary point k = (0, 0, 1) the level is fourfold, or nearly, so no one linear coefficient describes it.", "Spins at the conduction edge: the band's two branches lie within 1 meV of each other. Near Γ they have no splitting that is linear in k, or one with a coefficient under 0.05 eV Å."]}, "run_times": {"this_property": ["r²SCAN+SOC single point with band energies (12 atoms, 75 k-points, with a search for the band edges over many further k-points): 27 s on 16 vCPUs (AMD EPYC)."]}}